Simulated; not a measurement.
{"formula": "WMn2Ni9", "space_group": "P4/mmm", "property": "relaxed structure and formation energy", "method": {"name": "r²SCAN", "program": "dft", "known_error": "On magnetic metals in our tests, it missed measured formation enthalpies by 0.08 eV per atom and volumes by 2% on average. Its competing phases and elements may have used any of our builds. Put on one zero, their energies agreed within 0.13 meV per atom in nine of ten, but about one magnetic run in fifty ended in another state."}, "notes": ["A learned potential took the relaxation's first steps, and DFT finished it. No distortion of lower symmetry was looked for, except any that an order of spins or orbitals brings, so the crystal may be unstable against one.", "The values with spin–orbit coupling rest on a further run, with no atom moved and the spins started along c. All the others leave it out.", "The hull is built from a list of measured and predicted phases of these elements, in the same method. Most of those were relaxed by a learned potential and then loosely by DFT, which in a few left the potential's cell as it was.", "In our tests the cohesive energies of 22 transition metals missed by 0.4 eV per atom on average, and a compound carries its elements' errors in proportion.", "The states at the Fermi level are averaged over about 0.1 eV.", "A label such as Ni1 counts that element's sites, in the structure's order.", "The formation energy is relative to bcc W, antiferromagnetic δ-Mn (lower in r²SCAN than its usual form) and ferromagnetic fcc Ni.", "Our list of phases has no other structure of this formula, so none was compared.", "r²SCAN can give a metal moments that are too large, or that the real one lacks, and can choose the wrong order."], "values": {"formation_energy_eV_per_atom": -0.14, "energy_above_hull_meV_per_atom": 18, "cohesive_energy_eV_per_atom": 4.83, "band_gap_eV": 0.0, "states_at_fermi_level_per_eV_per_atom": 0.55, "unenhanced_sommerfeld_coefficient_mJ_per_K2_per_mol_of_atoms": 1.29, "density_g_per_cm3": 10.0, "volume_Å3_per_atom": 11.38, "magnetic_order": "antiferromagnetic", "kind_of_order_is_decided_in_this_method": true, "net_moment_μB_per_formula_unit": 0.0, "formation_energy_with_spin_orbit_eV_per_atom": -0.138, "band_gap_with_spin_orbit_eV": 0.0, "states_at_fermi_level_with_spin_orbit_per_eV_per_atom": 0.55, "dimensions_of_bonding": 3, "is_polar": false, "nearest_neighbours_Å": {"Mn–Ni": 2.49, "Ni–Ni": 2.52, "W–Ni": 2.52}, "neighbours": {"W": "12 Ni at 2.52 Å [cuboctahedron]", "Mn": "12 Ni (4 at 2.49, 4 at 2.53 and 4 at 2.57 Å) [cuboctahedron]", "Ni1": "8 Ni at 2.52 Å and 4 W at 2.52 Å [cuboctahedron]", "Ni2": "4 Mn at 2.49 Å and 8 Ni (4 at 2.52 and 4 at 2.53 Å) [cuboctahedron]", "Ni3": "8 Ni at 2.53 Å and 4 Mn at 2.53 Å [cuboctahedron]", "Ni4": "2 W at 2.52 Å, 8 Ni (6 at 2.52 and 2 at 2.53 Å) and 2 Mn at 2.57 Å [cuboctahedron]"}, "shortest_distances_of_other_pairs_Å": {"Mn–Mn": 3.46, "W–W": 3.57, "W–Mn": 3.62}, "lowest_mixture_of_other_formulas": [{"formula": "MnNi3", "space_group": "Pm-3m", "share_of_atoms": 0.667, "formation_energy_eV_per_atom": -0.203, "structure_is_from": "the Materials Project"}, {"formula": "WNi3", "space_group": "Pmmn", "share_of_atoms": 0.333, "formation_energy_eV_per_atom": -0.068, "structure_is_by_analogy": true}], "energy_above_that_mixture_meV_per_atom": 18}, "structure": {"cell": {"a": 3.57, "c": 10.709}, "sites": [["W", "1a", 0, 0, 0], ["Mn", "2g", 0, 0, 0.3382], ["Ni", "1c", 0.5, 0.5, 0], ["Ni", "2e", 0, 0.5, 0.5], ["Ni", "2h", 0.5, 0.5, 0.3325], ["Ni", "4i", 0, 0.5, 0.1657]], "relaxed_in": "r²SCAN", "before_relaxation": {"source": "a calculated one from the Alexandria database", "space_group": "P4/mmm", "cell": {"a": 3.598, "c": 10.782}, "sites": [["W", "1a", 0, 0, 0], ["Mn", "2g", 0, 0, 0.339], ["Ni", "1c", 0.5, 0.5, 0], ["Ni", "2e", 0, 0.5, 0.5], ["Ni", "2h", 0.5, 0.5, 0.3326], ["Ni", "4i", 0, 0.5, 0.1659]]}}, "notes_on_the_results": {"notes": ["The relaxed crystal is itself among the listed phases, one from Alexandria."]}, "run_times": {"relaxation_and_ground_state": ["The learned potential PET-OMat, first guess at the structure, which DFT may not use (12 atoms): 8 s on 4 vCPUs (AMD EPYC).", "r²SCAN single point, 9 runs (spin-polarised): from 10 s (12 atoms, 100 k-points) to 4.7 min (24 atoms, 200 k-points, light settings) on 4 vCPUs, summing to 13 min.", "r²SCAN single point, 9 runs (spin-polarised): from 16 s (12 atoms, 600 k-points) to 53 s (24 atoms, 200 k-points, light settings) on 16 vCPUs (AMD EPYC), summing to 4.3 min.", "r²SCAN relaxation (12 atoms, 288 k-points, spin-polarised, 5 steps): 52 s on 4 vCPUs (AMD EPYC).", "r²SCAN relaxation (24 atoms, 392 k-points, spin-polarised, 4 steps): 58 s on 16 vCPUs (AMD EPYC).", "r²SCAN single point (12 atoms, 324 k-points, spin-polarised, light settings): 52 s on 4 vCPUs (AMD EPYC 9R45).", "r²SCAN single point with band energies (24 atoms, 392 k-points, bands at 100 k-points, spin-polarised): 44 s on 16 vCPUs (AMD EPYC).", "r²SCAN single point with density of states (24 atoms, 98 k-points, 784-point k-mesh for the density of states, spin-polarised): 82 s on 4 vCPUs (Intel Xeon 6975P-C).", "r²SCAN+SOC single point with density of states (24 atoms, 98 k-points, 784-point k-mesh for the density of states): 15 min on 16 vCPUs (AMD EPYC).", "Together these used 6.6 vCPU-hours."]}}